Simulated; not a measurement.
{"formula": "C10H18N2O6", "space_group": "P2_1", "property": "refractive index and optical absorption", "method": {"name": "r²SCAN+rVV10 by independent particles, moved to HSE06's gap, without excitons, local fields, phonons or spin–orbit coupling", "program": "dft", "known_error": "In our tests on three crystals of molecules or rare-gas atoms the refractive index was 6 to 9% too high, partly because their relaxed cells are denser than the measured ones."}, "notes": ["Local fields, which are strong in a molecule or a molecular ion, would lower the index most along its bonds, and can halve the birefringence, though they hardly changed a carbonate's.", "The onsets rest on HSE06's gap, which is too narrow in such crystals, and leave out excitons, which lower a real edge and so take back much of that error, or reverse it. In our two tests, that gap lay 0.3 and 0.4 eV above the measured edge of absorption.", "Coordinates of k are in the reciprocal axes of the conventional cell.", "The remaining notes are on the crystal's structure and ground state.", "In a crystal of molecules, the gap in r²SCAN+rVV10 was typically 35 to 45% narrower than by G₀W₀ in our tests."], "structure": {"cell": {"a": 9.571, "b": 6.788, "c": 9.962, "beta": 115.53}, "sites": [["C", "2a", 0.0094, 0, 0.0215], ["C", "2a", 0.0099, 0.976, 0.1555], ["C", "2a", 0.1235, 0.9446, 0.9636], ["C", "2a", 0.1264, 0.8751, 0.2906], ["C", "2a", 0.2446, 0.3586, 0.5599], ["C", "2a", 0.305, 0.4214, 0.723], ["C", "2a", 0.3376, 0.3278, 0.3538], ["C", "2a", 0.3684, 0.4065, 0.507], ["C", "2a", 0.4275, 0.3397, 0.1506], ["C", "2a", 0.4604, 0.4019, 0.3072], ["H", "2a", 0.0237, 0.452, 0.52], ["H", "2a", 0.0885, 0.5335, 0.8295], ["H", "2a", 0.0457, 0.4347, 0.3615], ["H", "2a", 0.0898, 0.5737, 0.0634], ["H", "2a", 0.1248, 0.6209, 0.4757], ["H", "2a", 0.2162, 0.2016, 0.5479], ["H", "2a", 0.2232, 0.3753, 0.2713], ["H", "2a", 0.2542, 0.8288, 0.157], ["H", "2a", 0.337, 0.1664, 0.3549], ["H", "2a", 0.3199, 0.4049, 0.0693], ["H", "2a", 0.3527, 0.8116, 0.8389], ["H", "2a", 0.3795, 0.5669, 0.5065], ["H", "2a", 0.4177, 0.1797, 0.1376], ["H", "2a", 0.4154, 0.048, 0.8568], ["H", "2a", 0.4249, 0.849, 0.6148], ["H", "2a", 0.487, 0.8886, 1.0042], ["H", "2a", 0.4788, 0.349, 0.589], ["H", "2a", 0.4644, 0.5627, 0.3129], ["O", "2a", 0.0948, 0.9846, 0.8337], ["O", "2a", 0.1016, 0.8743, 0.4048], ["O", "2a", 0.2436, 0.7923, 0.287], ["O", "2a", 0.2525, 0.8573, 0.0506], ["O", "2a", 0.2614, 0.5852, 0.7481], ["O", "2a", 0.3999, 0.3058, 0.8171], ["N", "2a", 0.1002, 0.4717, 0.4724], ["N", "2a", 0.4469, 0.9036, 0.8893]], "relaxed_in": "r²SCAN+rVV10", "starting_structure": "a measured one from the Crystallography Open Database"}, "values": {"refractive_index_at_long_wavelengths": 1.62, "electronic_permittivity": 2.63, "refractive_index_at_589_nm": 1.64, "refractive_index_at_589_nm_by_polarisation": {"along b": 1.58, "perpendicular to the bc plane": 1.59, "along c": 1.75}, "birefringence_at_long_wavelengths": 0.154, "birefringence_at_589_nm": 0.174, "abbe_number": 41, "onset_of_direct_absorption_at_1_per_μm_eV": 4.87, "onset_above_band_gap_eV": 0.53, "onset_of_direct_absorption_at_10_per_μm_eV": 5.35, "direct_absorption_at_589_nm_per_μm": 0, "efficiency_of_an_ideal_solar_cell_0.5_μm_thick_by_direct_absorption_percent": 0.0}, "ground_state": {"method": "r²SCAN+rVV10", "program": "dft", "energy_above_hull_meV_per_atom": 123, "magnetic_order": "none"}, "notes_on_the_results": {"notes": ["Every transition is moved up by 1.26 eV, which makes the least direct gap 4.34 eV, as in HSE06. That is also its band gap, to within 0.02 eV.", "The transition across r²SCAN+rVV10's least direct gap, at the zone-boundary point k = (0.5, 0, −0.5), is forbidden or nearly so: its Kane energy 2|p|²/m is under 0.01 eV. The first transition at that point whose mean Kane energy is 1 eV or more lies 1.03 eV higher.", "Direct absorption that is under 1 per μm, but can still matter in a thick piece, begins at the least direct gap of 4.34 eV.", "Some polarisation reaches 1 per μm at 4.47 eV, and at 4.91 eV all of them do, a spread of 0.45 eV. The first polarisation lies at 13° from c and the last nearly perpendicular to the bc plane, 72° apart. In between, the strongest absorption falls back to 0.83 per μm, at 4.70 eV.", "Up to 11 eV, the mean ε₂, smoothed by 0.1 eV, has peaks of 2.1 at 5.5 eV, 1.5 at 8.2 eV and 1.7 at 9.6 eV.", "The remaining notes are on the crystal's structure and ground state.", "Its volume ends 5% smaller than in the measured structure from which it began. The calculation leaves out thermal and zero-point expansion."]}, "run_times": {"this_property": ["HSE06 single point with band energies (72 atoms, 12 k-points, bands at 6 k-points): 53 s on 16 vCPUs (Intel Xeon).", "r²SCAN+rVV10 single point with independent-particle optics (72 atoms, 36 k-points, 18-point k-mesh for the optics, 259 bands, k·p interpolation between the k-points): 80 s on 16 vCPUs (Intel Xeon).", "r²SCAN+rVV10 single point with independent-particle optics (72 atoms, 36 k-points, 1 k-point for the optics, 96 empty bands): 65 s on 16 vCPUs (Intel Xeon).", "Together these used 53 vCPU-minutes."]}}